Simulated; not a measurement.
{"formula": "FeGe2", "space_group": "I4/mcm", "property": "relaxed structure and ground state", "method": {"name": "PBEsol", "program": "dft", "in_general": "The crystal is relaxed with density functional theory in a plane-wave PAW code, using PBEsol, a GGA functional, with spin. DFT starts from a learned potential's guess (PET-MAD or PET-OMat) where that lies near the starting structure, and from the starting structure too where the guess goes far. A few collinear magnetic orders are tried wherever a moment survives, and the relaxation keeps the starting symmetry unless such an order lowers it. All this is at 0 K, for perfectly ordered crystals, without zero-point energy, spin–orbit coupling, a Hubbard U or long-range dispersion forces."}, "values": {"volume_Å3_per_atom": 13.74, "density_g_per_cm3": 8.1, "formation_energy_eV_per_atom": -0.154, "band_gap_eV": 0.0, "magnetic_order": "antiferromagnetic", "net_spin_moment_μB_per_formula_unit": 0.0, "largest_atomic_spin_moment_μB": 1.28}, "structure": {"cell": {"a": 5.816, "c": 4.873}, "sites": [["Fe", "4a", 0, 0, 0.25], ["Ge", "8h", 0.1565, 0.6565, 0]], "relaxed_in": "PBEsol", "starting_structure": "a calculated one from the Materials Project", "before_relaxation": {"space_group": "I4/mcm", "cell": {"a": 5.919, "c": 4.903}, "sites": [["Fe", "4a", 0, 0, 0.25], ["Ge", "8h", 0.1549, 0.6549, 0]]}}, "notes_on_the_results": {"notes": ["Relaxed FeGe₂: space group I4/mcm, 6 atoms in the primitive cell, 13.74 Å³ per atom, 8.10 g/cm³", "Neighbours: Fe has 2 Fe at 2.44 Å and 8 Ge at 2.51 Å. Ge has 4 Fe at 2.51 Å and 3 Ge (1 at 2.57 and 2 at 2.88 Å).", "Formation energy: −0.154 eV per atom, from hcp Fe (space group P6_3/mmc, antiferromagnetic in PBEsol, unlike the real metal; PBEsol puts this form 37 meV per atom lower than bcc Fe) and Ge (space group Fd-3m).", "Magnetism: antiferromagnetic, with no net moment. Spins are parallel out to 2.44 Å, and opposed in half of the Fe–Fe pairs at 4.11 Å and in half at 4.78 Å. The spins form alternating (110) layers, 4.1 Å apart. The moments within atomic spheres, whose radii are about 0.4 of each atom's shortest bond and so grow with it, are Fe ±1.28 μB.", "This is the lowest state found from 17 collinear starts. On the structure relaxed from parallel spins, rougher runs with fewer k-points give the states these energies in meV per Fe, by the share of Fe–Fe pairs that are opposed: this order (none at 2.44 Å, half at 4.11 Å and all at 5.81 Å), −21; none at 2.44 Å, all at 4.11 Å and none at 5.81 Å, −19.3; none at 2.44 Å, 3/4 at 4.11 Å and half at 5.81 Å, −18.8; none at 2.44 Å, half at 4.11 Å and half at 5.81 Å, −11.3; parallel, 0. With each relaxed and with the full k-points, this state lies 23 meV per Fe below parallel spins. The list leaves out further states, from +55 up.", "Band gap (PBEsol): none, so it is a metal. The density of states at the Fermi level, averaged over about 0.1 eV, is 0.32 per eV per atom."]}, "run_times": {"this_calculation": ["PBEsol single point, 18 runs: from 3 s (6 atoms, 5×5×5 k-mesh, spin-polarised) to 33 s (24 atoms, 108 k-points, spin-polarised, light settings) on 4 vCPUs, summing to 3.1 min.", "PBEsol single point, 6 runs (spin-polarised): from 5 s (12 atoms, 180 k-points, light settings) to 38 s (12 atoms, 594 k-points) on 16 vCPUs, summing to 90 s.", "PBEsol relaxation (6 atoms, 8×8×8 k-mesh, spin-polarised, 6 steps): 9 s on 4 vCPUs (AMD EPYC).", "PBEsol relaxation, 3 runs (spin-polarised): from 5 s (6 atoms, 1,008 k-points, 4 steps) to 23 s (12 atoms, 504 k-points, 4 steps) on 16 vCPUs (AMD EPYC), summing to 43 s.", "PBEsol single point, 2 runs (6 atoms, 360 k-points, spin-polarised, light settings): 24 to 26 s each on 4 vCPUs (AMD EPYC).", "PBEsol single point with band energies (12 atoms, 504 k-points, bands at 244 k-points, spin-polarised): 16 s on 16 vCPUs (AMD EPYC).", "Together these used 56 vCPU-minutes."]}}